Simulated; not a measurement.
{"fragment": "SiCl3F", "formula": "SiCl3F", "face": "CoSi₂(110)", "about": "Part of a network of reactions for the thermal atomic layer deposition of CoSi2 on itself. The slab was cut from the crystal at rev-vdW-DF2's lattice (a = 5.349 Å), and is 7.6 Å thick, with its lowest 60% of atoms held and Co and Si outermost. In rev-vdW-DF2 its surface energy is 16% above that of the lowest face that was tried, (111), at chemical potentials midway between those of the film's equilibria with its two neighbouring solids. In rev-vdW-DF2's tests of this slab with Cl, CO and an adatom, a finer k-mesh than the energies' moved an energy of adsorption by up to 0.03 eV (1.8%), a wider cell (where the site was the same) by 0.02 eV (1.3%), and more held layers by 0.03 eV (1.8%), where the percentages are of those energies' mean size.", "method": "Plane-wave PAW DFT. rev-vdW-DF2 made the structures and vibrations, from starts that learned potentials proposed, and r²SCAN+rVV10, optB88-vdW and RPBE are single points on those structures. optB88-vdW is close kin to rev-vdW-DF2, so their agreement shows little, and RPBE has no dispersion, so it binds large fragments too weakly. A star marks what is adsorbed. Each fragment is alone in its cell on a clean face, where a film that grows is crowded and rough. Energies are electronic, with no zero-point energy unless they say so. The slab is Co30Si60, with its lowest 54 atoms held, in a cell of 1.21 nm² by 27.5 Å, with a dipole correction. Its k-mesh is 2×2 shifted for structures and 3×3 shifted for energies, which are extrapolated from a Gaussian smearing of 0.2 eV. Each energy had a search for lower electronic states. rev-vdW-DF2's also tested for a magnet, and the other methods have spin only where it found one. Free molecules and solids were relaxed in rev-vdW-DF2 too, in cells and meshes of their own, and each method has one cutoff for them and the slab. Atoms count as bonded within 1.22 times the sum of their covalent radii plus 0.1 Å, and hollows of different stacking aren't told apart. Wavenumbers are with the slab held still, so by the reduced mass the stretch of a bond to one of its atoms is too low, by up to about half where that atom is much the lighter.", "search": "The learned potential PET-MAD relaxed 112 starts, which were made by bringing the free molecule down onto the face, so a form that lies behind a barrier isn't among them. It then tried 96 changes to the lowest. Another learned potential relaxed 144 more starts. DFT relaxed 5 of the proposed structures.", "known_errors": ["Against 9 binding energies of H, O and small molecules on Ru, Rh and Ir, derived from measurements, the mean absolute error was 0.33 eV (29% of the mean size) in rev-vdW-DF2, 0.49 (43%) in r²SCAN+rVV10, 0.33 (29%) in optB88-vdW and 0.29 (25%) in RPBE. In rev-vdW-DF2, all of them were too strong. RPBE's error is mostly that of NH₃ and two alkanes, which it binds too weakly or not at all. In rev-vdW-DF2, 7 differences between them of over 0.2 eV (0.61 on average) were 25% off, and 100% had the right sign. So rev-vdW-DF2 missed our pass mark (0.2 eV and 25%, with differences under 50% off and 85% right in sign). Trends between faces are barely tested. No measured case had a halogen, a precursor or a large ligand, or was on Mo or a compound.", "A random 75 early fragments were searched again, about three times as hard and from another seed. In rev-vdW-DF2 that found a state over 0.1 eV lower (3% of a mean formation energy) in 6 of them, by at most 0.8 eV. The larger ones among them had had about 50 to 65 starts on PET-MAD, where later ones have 112."], "adsorption_energy_eV": {"reaction": "SiCl3F(g) → SiCl3F*", "rev-vdW-DF2": -0.4, "r²SCAN+rVV10": -0.48, "optB88-vdW": -0.51, "RPBE": 0.23, "range": "0.74 eV, 183% of their mean size (0.11 eV without RPBE)", "signs": "differ, but only by RPBE's"}, "formation_energy_eV": {"reaction": "HF(g) + SiH4(g) + 3 HCl(g) → SiCl3F* + 4 H2(g)", "rev-vdW-DF2": -4.04, "r²SCAN+rVV10": -4.35, "optB88-vdW": -4.28, "RPBE": -2.98, "range": "1.37 eV, 35% of their mean size (0.31 eV without RPBE)", "signs": "agree"}, "desorption": {"about": "Whole, by detailed balance with an ideal gas, assuming that every collision sticks with no barrier, on 15 sites a nm². It may react sooner. The adsorbate's atoms vibrate harmonically on a rigid slab, with imaginary modes and those under 50 cm⁻¹ raised to that, which understates the entropy of what is loosely bound.", "°C": [200, 300, 400], "rev-vdW-DF2_zero_point_change_on_adsorbing_eV": 0.02, "free_energy_of_adsorption_at_10_Pa_eV": {"rev-vdW-DF2": [0.8, 1.04, 1.27], "r²SCAN+rVV10": [0.72, 0.96, 1.19], "optB88-vdW": [0.69, 0.93, 1.16]}, "log10_rate_constant_per_s": {"rev-vdW-DF2": [12.4, 12.9, 13.3], "r²SCAN+rVV10": [11.5, 12.2, 12.7], "optB88-vdW": [11.2, 12.0, 12.4], "range": [1.2, 0.9, 0.9]}, "unbound_at_this_structure_or_too_weakly_bound_for_a_rate_in": ["RPBE"]}, "in_rev-vdW-DF2": {"bonded": "no bond to the slab", "bonds_to_the_slab_Å": "none, and the nearest contact is 3.29 Å", "own_bonds_Å": {"F1–Si2": 1.59, "Si2–Cl3": 2.03, "Si2–Cl4": 2.03, "Si2–Cl5": 2.03}, "bader_charge_e": -0.03, "bader_charges_e": {"F1": -0.84, "Si2": 2.99, "Cl3": -0.73, "Cl4": -0.73, "Cl5": -0.73}, "work_function_eV": {"clean": 5.09, "with_it": 5.02}, "largest_move_of_a_slab_atom_Å": 0.11, "wavenumbers_cm-1": "6 16 16 35 38 45 153 153 216 259 260 431 586 595 900", "poses_and_their_eV_above_it_on_the_structures_mesh": [["no bond to the slab", 0.0], ["no bond to the slab", 0.04]], "structure_Å": "F1 0.00 0.00 5.58; Si2 -0.08 -0.05 4.00; Cl3 0.25 1.83 3.29; Cl4 1.35 -1.32 3.33; Cl5 -1.93 -0.69 3.46"}, "run_times": ["a search for a fragment's poses with the learned potential PET-MAD (95 atoms): 1,040 s on 16 vCPUs (Intel Xeon).", "relaxations with a learned potential, and not DFT (95 atoms): 17 s on one shared H100.", "rev-vdW-DF2 relaxation of a slab, 6 runs (90 to 95 atoms): 25 to 400 s each on 16 vCPUs (AMD EPYC, Intel Xeon).", "rev-vdW-DF2 single point on a slab, with a search for lower electronic states, 3 runs (90 to 95 atoms): 54 to 509 s each on 16 vCPUs (AMD EPYC, Intel Xeon).", "r²SCAN+rVV10 single point on a slab, with a search for lower electronic states, 2 runs (90 to 95 atoms): 177 to 262 s each on 16 vCPUs (AMD EPYC, Intel Xeon).", "optB88-vdW single point on a slab, with a search for lower electronic states, 2 runs (90 to 95 atoms): 86 to 117 s each on 16 vCPUs (AMD EPYC, Intel Xeon).", "RPBE single point on a slab, with a search for lower electronic states, 2 runs (90 to 95 atoms): 65 to 133 s each on 16 vCPUs (AMD EPYC, Intel Xeon).", "rev-vdW-DF2 force constants of an adsorbate by finite differences in the DFT code (95 atoms): 747 s on 16 vCPUs (Intel Xeon)."]}